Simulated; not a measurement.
{"formula": "ZnNi2IrO6", "space_group": "R3", "property": "electric field gradients and quadrupole couplings", "method": {"name": "r²SCAN+U (U = 2.4 eV on Ni)", "program": "our DFT code", "known_error": "These runs use our DFT code's usual PAW data, as the ground state did."}, "notes": ["The gradients are for atoms at rest. Vzz is the tensor's principal value of largest size. A coupling is the size of eQVzz/h, for the isotope's tabulated quadrupole moment Q (Stone, IAEA, INDC(NDS)-0833, 2021). A site's number counts its element's sites in the structure's order.", "Spin–orbit coupling is left out, which can move the gradients at and beside Ir. In our tests it moved some heavy elements' by next to nothing, and Bi's in Bi₂Se₃ by over half.", "The gradients are those of the magnetic state, whose order, uneven filling of the orbitals or slight distortion can give a site a gradient or an asymmetry that the structure's symmetry forbids. Where it makes a site's atoms differ, the largest is given. An NQR line leaves out the hyperfine field of that order, which would split it.", "The gradient at Ir depends on how its open d shell is filled, which spin–orbit coupling, left out here, can change. In our tests on four salts of Fe with nearly degenerate d orbitals, the splittings were mostly 1.6 to 3 times too large.", "The remaining notes are on the crystal's structure and ground state.", "The magnetic orders were compared without spin–orbit coupling, which is strong on Ir, and can change which is lowest.", "r²SCAN+U can choose the wrong magnetic order, or give one to a crystal that really has none."], "caution": "The crystal's structure or ground state is in some doubt; see the notes after the results.", "structure": {"cell": {"a": 5.088, "c": 13.686}, "sites": [["Zn", "3a", 0, 0, 0], ["Ni", "3a", 0, 0, 0.211], ["Ni", "3a", 0, 0, 0.7186], ["Ir", "3a", 0, 0, 0.5181], ["O", "9b", 0.0068, 0.3568, 0.7834], ["O", "9b", 0.0413, 0.6736, 0.2787]], "relaxed_in": "r²SCAN+U (U = 2.4 eV on Ni)", "starting_structure": "a calculated one from the Alexandria database"}, "values": {"sites": {"Zn": {"Vzz_1e21_V_per_m2": 4.63, "asymmetry": 0.0, "isotope": "67Zn", "quadrupole_coupling_size_MHz": 13.6, "highest_NQR_line_MHz": 4.09}, "Ni1": {"Vzz_1e21_V_per_m2": 0.34, "asymmetry": 0.0, "isotope": "61Ni", "quadrupole_coupling_size_MHz": 1.33, "highest_NQR_line_MHz": 0.663}, "Ni2": {"Vzz_1e21_V_per_m2": 0.32, "asymmetry": 0.0, "isotope": "61Ni", "quadrupole_coupling_size_MHz": 1.26, "highest_NQR_line_MHz": 0.628}, "Ir": {"Vzz_1e21_V_per_m2": 5.25, "asymmetry": 0.0, "Vzz_axis": "along c", "isotope": "191Ir", "quadrupole_coupling_size_MHz": 104, "highest_NQR_line_MHz": 51.8}, "O1": {"Vzz_1e21_V_per_m2": 6.07, "asymmetry": 0.76, "isotope": "17O", "quadrupole_coupling_size_MHz": 3.76, "highest_NQR_line_MHz": 1.03}, "O2": {"Vzz_1e21_V_per_m2": 6.79, "asymmetry": 0.79, "isotope": "17O", "quadrupole_coupling_size_MHz": 4.2, "highest_NQR_line_MHz": 1.15}}}, "ground_state": {"method": "r²SCAN+U", "program": "our DFT code", "energy_above_hull_meV_per_atom": 50, "magnetic_order": "ferrimagnetic"}, "notes_on_the_results": {"notes": ["By Löwdin's projections in our DFT code, Ir's d orbitals hold 6.64 electrons, and dxy + dx²−y² − (dxz + dyz)/2 − dz² is +0.02, with z along the axis of Vzz. These counts move charge from anions to cations, so they compare only between sites with like neighbours, and to about 0.03 electron. A positive imbalance makes Vzz more positive, but uneven p orbitals, which aren't counted, often outweigh it.", "The gradient at Ir is less sure than the known error says.", "The gradient at Ni1 and Ni2 is less sure than the known error says. In our repeats of gradients over 0.3 × 10²¹ V/m² that passed our other checks, our DFT code's and VASP's sizes differed by over a quarter at 17 of 48 sites of Ni, against 4% of the sites of most other elements.", "The remaining notes are on the crystal's structure and ground state.", "The electrons with a U may settle in several states, and this is the lowest that a search found in this cell.", "The crystal has moments on Ir, which has no U, and in our tests on such compounds so narrow a gap in r²SCAN+U was typically a seventh of HSE06's."]}, "run_times": {"this_property": ["Our DFT code, r²SCAN+U single point with electric field gradients (10 atoms, 8×8×8 k-mesh, spin-polarised): 61 s on 4 vCPUs (Intel Xeon).", "Our DFT code, r²SCAN+U single point (10 atoms, 8×8×8 k-mesh, spin-polarised): 37 s on 16 vCPUs (AMD EPYC).", "Together these used 14 vCPU-minutes."]}}